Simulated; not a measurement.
{"formula": "SrAg2SiSe2S2", "space_group": "C2", "property": "effective masses", "method": {"name": "r²SCAN without spin–orbit coupling or phonons, as the bare bands' conductivity masses, averaged over each edge's carriers at 300 K", "program": "The DFT code and BoltzTraP2 26.3.1", "known_error": "In our tests against HSE06 with spin–orbit coupling, r²SCAN's mean masses were 8% off for the electrons of 12 semiconductors and 13% off for the holes of nine, which were mostly too light."}, "notes": ["A carrier's mass is the harmonic mean over directions.", "The distance to the next band is the least at one k-point, among the states within 0.1 eV of the edge.", "Coordinates of k are in the reciprocal axes of the conventional cell.", "The remaining notes are on the crystal's structure and ground state.", "r²SCAN puts Cu's and Ag's filled d levels too high, so such a compound's gap is typically 0.6 to 1.1 eV too narrow, and can close."], "values": {"electron_mass_mₑ": 0.26, "electron_masses_by_direction_mₑ": {"along b": 0.18, "at 8° from c": 0.27, "at 8° from the normal to the bc plane": 0.43}, "electron_density_of_states_mass_mₑ": 0.27, "effective_density_of_conduction_states_at_300_K_per_cm3": 3.5e+18, "conduction_bottom_at": "Γ", "distance_to_the_next_conduction_band_eV": 1.44, "hole_mass_mₑ": 0.4, "hole_masses_by_direction_mₑ": {"along b": 0.31, "at 14° from c": 0.35, "at 14° from the normal to the bc plane": 0.75}, "hole_density_of_states_mass_mₑ": 0.42, "effective_density_of_valence_states_at_300_K_per_cm3": 6.9e+18, "valence_top_at": "zone-boundary point k = (1, 0, 0)", "distance_to_the_next_valence_band_eV": 1.62}, "structure": {"cell": {"a": 10.352, "b": 6.9, "c": 7.039, "beta": 131.32}, "sites": [["Ag", "4c", 0.1958, 0, 0.6815], ["Sr", "2a", 0, 1.0045, 0], ["Si", "2b", 0, 0.4922, 0.5], ["Se", "4c", 0.1583, 0.6876, 0.849], ["S", "4c", 0.1621, 0.3183, 0.4833]], "relaxed_in": "r²SCAN", "starting_structure": "a calculated one from the Open Quantum Materials Database"}, "ground_state": {"method": "r²SCAN", "program": "dft", "energy_above_hull_meV_per_atom": 22, "magnetic_order": "none"}, "run_times": {"this_property": ["r²SCAN single point with band energies (8 atoms, 5×5×5 k-mesh, bands at 88 k-points): 30 s on 4 vCPUs (AMD EPYC).", "r²SCAN single point with band energies, 4 runs (8 atoms, 5×5×5 k-mesh): from 12 s (bands at 177 k-points) to 17 s (bands at 259 k-points) on 16 vCPUs (AMD EPYC), summing to 59 s.", "BoltzTraP2, band interpolation and Boltzmann transport (8 atoms, 2 bands, 484 irreducible k-points): 9 s on 4 vCPUs (AMD EPYC).", "Together these used 18 vCPU-minutes."]}}